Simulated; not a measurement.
{"formula": "Ca5Ge4", "space_group": "C2/m", "property": "optical response and colour of a metal", "method": {"name": "r²SCAN", "program": "dft", "known_error": "In our tests on 21 metals, its reflectance near 633 nm missed the measured one by 4 percentage points in the median, but by 19 to 28 in copper, TiN and AuAl₂, and in an earlier test by 38 in VN."}, "notes": ["The spectrum is that of independent particles, without local fields or spin–orbit coupling. The free electrons' damping isn't calculated, but taken as 0.1 eV. The transitions between bands are smeared by 0.1 eV, and their lifetimes, which would smooth peaks and dips, are left out.", "A reflectance is a flat surface's at normal incidence, and the colour is that of its mirror reflection in daylight. They and ε are means over polarisations. The film is free-standing and has that mean ε, and the sunlight is AM1.5G. The sphere is far smaller than the wavelength, and a value for a range is a mean over photon energy.", "The lowest plasmon is taken as the first energy at which ε₁ rises through zero with an ε₂ under 2, or under 5 if that zero is sharp. The strongest peak of energy loss can lie far higher. Over 8 eV ε₁ often grazes zero, so the plasmon can be many eV wide, and another zero could have counted. Its energy hasn't been tested against measurement."], "structure": {"cell": {"a": 10.749, "b": 4.591, "c": 10.063, "beta": 111.37}, "sites": [["Ca", "2a", 0, 0, 0], ["Ca", "4i", 0.0989, 0, 0.3946], ["Ca", "4i", 0.241, 0, 0.8228], ["Ge", "4i", 0.3867, 0, 0.3901], ["Ge", "4i", 0.4519, 0, 0.1676]], "relaxed_in": "r²SCAN", "starting_structure": "a calculated one from the Alexandria database"}, "values": {"unscreened_plasma_energy_of_free_electrons_eV": 1.79, "least_unscreened_plasma_energy_over_polarisations_eV": 1.02, "polarisation_of_plasmon_and_onset": "in the direction in which the crystal conducts best", "lowest_plasmon_eV": 13.28, "interband_onset_eV": null, "reflectance_percent": {"450 nm": 47, "550 nm": 48, "633 nm": 42, "650 nm": 41}, "permittivity_at_633_nm": {"ε1": 14, "ε2": 13}, "interband_ε2": {"0.5 eV": 8.7, "0.75 eV": 8.3, "1 eV": 8.2, "1.25 eV": 7.4, "1.5 eV": 11, "2 eV": 14, "3 eV": 15, "5 eV": 5.9}, "colour_CIELAB": {"L*": 74, "a*": -4, "b*": -1, "C*": 4}, "sunlight_absorbed_by_an_opaque_piece_percent": 58, "daylight_through_a_10_nm_film_percent": 24, "width_of_hyperbolic_range_eV": 0.05, "absorption_of_a_small_sphere_in_water_um2_per_um3": {"400 to 700 nm": 11, "700 to 1350 nm": 4.0}, "mean_interband_ε2_from_800_to_2500_nm": 8.3}, "ground_state": {"method": "r²SCAN", "program": "dft", "energy_above_hull_meV_per_atom": 30, "magnetic_order": "none"}, "notes_on_the_results": {"notes": ["The free electrons' plasma energy is 1.79 eV (2.3 along b, 1.8 at 7° from a and 1.0 nearly perpendicular to the ab plane). The plasmon is given for light polarised in the direction in which the crystal conducts best. That polarisation's ε₁ first rises through zero at 0.73 eV, but with an ε₂ of 7.6 that is too damped to count as a plasmon. The lowest zero that is sharp, or has little loss, is the plasmon at 13.28 eV.", "Up to 8 eV, the mean ε₂ of the transitions between bands has local peaks of 10 at 0.9 eV and 20 at 2.3 eV. For light polarised in the direction in which the crystal conducts best, the ε₂ of the transitions between bands is already over 1 at 0.3 eV, the lowest energy that is looked at, so no onset is given. A clear window, in which it stays under 1 just above the plasmon, is looked for only where the plasmon lies under 5 eV.", "At 633 nm, by axis, ε is 11 + 4.9i along b, 13 + 22i nearly perpendicular to the ab plane and 18 + 13i at 8° from a. Depending on the polarisation, the reflectance runs from 32 to 51%, a contrast of 19 points.", "The absorption of a small sphere of it in water has no strong, clear peak between 0.5 and 5 eV, but rises to 84 μm² per μm³ by 5 eV. The sphere's plasmon needs ε₁ near −3.5 and a small ε₂.", "From 0.47 eV to 0.52 eV the crystal is hyperbolic: ε₁ is negative for one polarisation and positive for another, and in both larger in size than ε₂. The loss matters least at 0.48 eV, where ε is −16 + 16i along b and 18 + 12i perpendicular to the ab plane. Its lower end is set by the negative ε₁, and just beyond it ε is −18 + 18i along b. Its upper end is set by the negative ε₁, and just beyond it ε is −12 + 12i along b."]}, "run_times": {"this_property": ["r²SCAN single point with independent-particle optics (9 atoms, 240 k-points, 120-point k-mesh for the optics, 143 bands, k·p interpolation between the k-points): 1.9 min on 4 vCPUs (AMD EPYC)."]}}